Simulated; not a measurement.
{"formula": "Ge3As4", "space_group": "P-43m", "property": "electronic permittivity and Born charges", "method": {"name": "HSE06 perturbation theory, with the ions held, on the structure from r²SCAN", "program": "dft", "known_error": "In our tests of HSE06 on 19 crystals without moments, the electronic permittivity was typically 2% from the measured one, and at worst 35% too low."}, "notes": ["The indices and the reflectance, at normal incidence, hold well below the gap and above the vibrations, and the polarisability is by Clausius and Mossotti's relation.", "Tensors have x along a and y in the plane of a and b, and a Born tensor is that of the atom at its site's listed position, with a row for each direction of the field.", "The structure's stability wasn't tested in HSE06."], "caution": "Some of these results are doubtful; see the notes after them.", "values": {"electronic_permittivity": 15.5, "refractive_index": 3.93, "principal_refractive_indices": [3.932, 3.932, 3.932], "birefringence": 0.0, "reflectance_below_the_gap": 0.353, "electronic_polarisability_Å3_per_formula_unit": 32.2, "electronic_permittivity_tensor": [[15.5, 0, 0], [0, 15.5, 0], [0, 0, 15.5]], "born_charges_e": [{"site": "Ge", "mean": 1.76, "tensor": [[2.08, 0, 0], [0, 1.6, 0], [0, 0, 1.6]]}, {"site": "As", "mean": -1.32, "tensor": [[-1.32, 0.29, 0.29], [0.29, -1.32, 0.29], [0.29, 0.29, -1.32]]}]}, "structure": {"cell": {"a": 5.463}, "sites": [["Ge", "3c", 0, 0.5, 0.5], ["As", "4e", 0.2207, 0.2207, 0.2207]], "relaxed_in": "r²SCAN", "starting_structure": "a calculated one from the Materials Project"}, "ground_state": {"method": "r²SCAN", "program": "dft", "energy_above_hull_meV_per_atom": 56, "magnetic_order": "none"}, "notes_on_the_results": {"notes": ["Where the gap without exact exchange is narrow or closed, as it is here, HSE06's electronic permittivity can be far off.", "The remaining notes are on the crystal's structure and ground state.", "In r²SCAN, a gap as narrow as this crystal's is often half the real one, or less."]}, "run_times": {"this_property": ["HSE06 single point (7 atoms, 54 k-points): 12 s on 16 vCPUs (Intel Xeon).", "HSE06 DFPT permittivity and Born charges with their ground state (7 atoms, 54 k-points, 768-point non-uniform k-mesh for the field's response in a reduced basis, 3×3×3 k-mesh for the exact exchange in that response): 6.3 min on 32 vCPUs (AMD EPYC).", "Together these used 3.4 vCPU-hours."]}}